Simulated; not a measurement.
{"formula": "MnSnS3", "space_group": "Pnma", "property": "phonon spectrum", "method": {"name": "harmonic phonons by finite displacements in r²SCAN+rVV10", "program": "The DFT code for the forces and phonopy 4.13 for the interpolation, with our own scripts for the force constants and sums", "known_error": "In our tests on crystals that r²SCAN makes magnetic metals, the highest optical frequency at Γ, without any longitudinal shift, was typically 4% from the measured one and at worst 19% (12 crystals), but it gave a stable ferromagnet (hcp Co) a large imaginary mode in two programs."}, "notes": ["The force constants are from frozen waves at 8 distinct wavevectors, on a superlattice that is at least 7 Å across. The softest waves were calculated again with more k-points.", "The electrons are smeared by 0.15 eV, which weakens any anomaly that comes from the Fermi surface.", "The sums over the modes are given whether or not the crystal survives to each temperature, and leave out anharmonicity, thermal expansion, the electrons' part and the spins' part.", "The k-points can move a metal's low modes far: in our tests a denser mesh raised one by half in one metal, and made a large imaginary one real in another.", "An instability that the Fermi surface causes between the calculated wavevectors could be missed, as could a weak one to a uniform strain.", "The Debye temperature is that of a Debye spectrum with the same mean frequency, and can lie far from the usual one, which rests on the sound waves.", "The dispersion's lines are in the reciprocal axes of the conventional cell, and run from Γ up to the wave that doubles the primitive cell. A point with * is interpolated, which is least sure for the lowest branches, and can make a real mode imaginary. On a superlattice under 10 Å across, a low mode with * can be off by half or more, as one was in our test of HfVGe.", "Wavevectors q are in the reciprocal axes of the conventional cell.", "The values leave out spin–orbit coupling.", "The remaining notes are on the crystal's structure and ground state.", "Without a U, r²SCAN+rVV10 can turn an insulating sulfide or selenide with moments into a metal, as r²SCAN did GaV₄S₈ in our tests, though most such metals had no gap in HSE06 either.", "r²SCAN+rVV10 can give a metal moments that are too large, or that the real one lacks, and can choose the wrong order."], "caution": "Some of these results are doubtful; see the notes after them.", "structure": {"cell": {"a": 8.648, "b": 3.564, "c": 13.055}, "sites": [["Mn", "4c", 0.1574, 0.25, 0.0491], ["Sn", "4c", 0.0209, 0.25, 0.666], ["S", "4c", 0.0077, 0.25, 0.8978], ["S", "4c", 0.184, 0.25, 0.4891], ["S", "4c", 0.274, 0.25, 0.2107]], "relaxed_in": "r²SCAN+rVV10", "starting_structure": "a calculated one from the Open Quantum Materials Database"}, "values": {"has_imaginary_modes": false, "highest_frequency_cm-1": 343, "optical_frequencies_at_gamma_cm-1": [37, 39, 42, 51, 54, 54, 56, 60, 65, 83, 85, 85, 85, 105, 115, 122, 124, 125, 131, 175, 178, 203, 207, 210, 212, 214, 221, 223, 224, 237, 238, 241, 244, 252, 259, 260, 260, 263, 264, 264, 264, 266, 267, 269, 272, 273, 278, 287, 288, 310, 315, 315, 320, 325, 337, 339, 342], "frequencies_at_zone_boundary_cm-1": {"q = (0, 0, 1/2)": [24, 24, 27, 27, 34, 34, 55, 55, 56, 56, 65, 65, 78, 78, 85, 85, 112, 112, 124, 124, 128, 128, 176, 176, 208, 208, 208, 208, 219, 219, 222, 222, 237, 237, 242, 242, 254, 254, 261, 261, 263, 263, 264, 264, 265, 265, 271, 271, 281, 281, 286, 286, 310, 310, 319, 319, 331, 331, 341, 341], "q = (1/2, 0, 1/2)": [33, 33, 37, 37, 44, 44, 51, 51, 52, 52, 75, 75, 78, 78, 86, 86, 106, 106, 115, 115, 126, 126, 171, 171, 212, 212, 217, 217, 222, 222, 223, 223, 235, 235, 241, 241, 252, 252, 259, 259, 263, 263, 265, 265, 268, 268, 270, 270, 280, 280, 287, 287, 311, 311, 318, 318, 330, 330, 343, 343], "q = (1/2, 0, 0)": [35, 35, 41, 41, 44, 44, 49, 49, 51, 51, 71, 71, 79, 79, 86, 86, 108, 108, 114, 114, 126, 126, 171, 171, 211, 211, 217, 217, 222, 222, 223, 223, 235, 235, 241, 241, 249, 249, 259, 259, 263, 263, 266, 266, 268, 268, 271, 271, 278, 278, 287, 287, 310, 310, 319, 319, 331, 331, 343, 343], "q = (0, 1/2, 0)": [43, 43, 49, 49, 75, 75, 79, 79, 81, 81, 97, 97, 134, 134, 144, 144, 165, 165, 171, 171, 195, 195, 199, 199, 200, 200, 201, 201, 213, 213, 216, 216, 226, 226, 227, 227, 242, 242, 251, 251, 252, 252, 269, 269, 274, 274, 278, 278, 288, 288, 290, 290, 300, 300, 302, 302, 323, 323, 327, 327], "q = (0, 1/2, 1/2)": [44, 44, 50, 50, 75, 75, 79, 79, 83, 83, 97, 97, 135, 135, 145, 145, 165, 165, 170, 170, 195, 195, 200, 200, 200, 200, 202, 202, 214, 214, 217, 217, 224, 224, 228, 228, 244, 244, 251, 251, 254, 254, 269, 269, 276, 276, 278, 278, 288, 288, 292, 292, 298, 298, 303, 303, 323, 323, 326, 326], "q = (1/2, 1/2, 0)": [47, 47, 47, 47, 77, 77, 77, 77, 92, 92, 92, 92, 138, 138, 138, 138, 162, 162, 162, 162, 192, 192, 192, 192, 204, 204, 204, 204, 221, 221, 221, 221, 228, 228, 228, 228, 252, 252, 252, 252, 259, 259, 259, 259, 278, 278, 278, 278, 289, 289, 289, 289, 300, 300, 300, 300, 324, 324, 324, 324], "q = (1/2, 1/2, 1/2)": [47, 47, 47, 47, 77, 77, 77, 77, 93, 93, 93, 93, 138, 138, 138, 138, 162, 162, 162, 162, 191, 191, 191, 191, 203, 203, 203, 203, 221, 221, 221, 221, 228, 228, 228, 228, 252, 252, 252, 252, 260, 260, 260, 260, 279, 279, 279, 279, 289, 289, 289, 289, 300, 300, 300, 300, 324, 324, 324, 324]}, "dispersion_cm-1": {"(ζ, 0, 0)": {"ζ = 0": [0, 0, 0, 37, 39, 42, 51, 53, 54, 56, 60, 65, 83, 85, 85, 85, 105, 115, 122, 124, 125, 131, 175, 178, 203, 207, 210, 212, 214, 221, 223, 224, 237, 238, 241, 244, 252, 259, 260, 260, 263, 264, 264, 264, 266, 267, 269, 272, 273, 278, 287, 288, 310, 315, 315, 320, 325, 337, 339, 342], "ζ = 1/4*": [21, 27, 30, 35, 41, 45, 45, 52, 55, 56, 65, 67, 81, 84, 85, 85, 105, 112, 118, 121, 126, 128, 171, 177, 207, 210, 212, 213, 217, 223, 223, 224, 236, 238, 240, 243, 251, 254, 259, 260, 260, 263, 264, 267, 268, 268, 270, 272, 274, 281, 287, 288, 308, 313, 318, 320, 325, 336, 341, 343], "ζ = 1/2": [35, 35, 41, 41, 44, 44, 49, 49, 51, 51, 71, 71, 79, 79, 86, 86, 108, 108, 114, 114, 126, 126, 171, 171, 211, 211, 217, 217, 222, 222, 223, 223, 235, 235, 241, 241, 249, 249, 259, 259, 263, 263, 266, 266, 268, 268, 271, 271, 278, 278, 287, 287, 310, 310, 319, 319, 331, 331, 343, 343]}, "(0, ζ, 0)": {"ζ = 0": [0, 0, 0, 37, 39, 42, 51, 53, 54, 56, 60, 65, 83, 85, 85, 85, 105, 115, 122, 124, 125, 131, 175, 178, 203, 207, 210, 212, 214, 221, 223, 224, 237, 238, 241, 244, 252, 259, 260, 260, 263, 264, 264, 264, 266, 267, 269, 272, 273, 278, 287, 288, 310, 315, 315, 320, 325, 337, 339, 342], "ζ = 1/4*": [20, 21, 38, 44, 53, 54, 58, 67, 89, 90, 91, 94, 97, 104, 121, 121, 131, 132, 135, 137, 160, 162, 177, 179, 205, 209, 211, 211, 220, 231, 231, 232, 234, 238, 239, 240, 252, 252, 256, 258, 259, 261, 268, 268, 272, 274, 274, 278, 284, 287, 291, 295, 297, 297, 298, 299, 319, 323, 327, 331], "ζ = 1/2": [43, 43, 49, 49, 75, 75, 79, 79, 81, 81, 97, 97, 134, 134, 144, 144, 165, 165, 171, 171, 195, 195, 199, 199, 200, 200, 201, 201, 213, 213, 216, 216, 226, 226, 227, 227, 242, 242, 251, 251, 252, 252, 269, 269, 274, 274, 278, 278, 288, 288, 290, 290, 300, 300, 302, 302, 323, 323, 327, 327]}, "(0, 0, ζ)": {"ζ = 0": [0, 0, 0, 37, 39, 42, 51, 53, 54, 56, 60, 65, 83, 85, 85, 85, 105, 115, 122, 124, 125, 131, 175, 178, 203, 207, 210, 212, 214, 221, 223, 224, 237, 238, 241, 244, 252, 259, 260, 260, 263, 264, 264, 264, 266, 267, 269, 272, 273, 278, 287, 288, 310, 315, 315, 320, 325, 337, 339, 342], "ζ = 1/4*": [12, 15, 20, 33, 36, 40, 53, 55, 55, 56, 59, 71, 76, 84, 85, 85, 108, 114, 123, 125, 125, 131, 175, 177, 204, 207, 210, 211, 215, 221, 223, 223, 237, 238, 242, 243, 252, 257, 260, 261, 263, 263, 263, 264, 266, 267, 268, 272, 276, 280, 287, 287, 309, 313, 317, 320, 327, 336, 340, 341], "ζ = 1/2": [24, 24, 27, 27, 34, 34, 55, 55, 56, 56, 65, 65, 78, 78, 85, 85, 112, 112, 124, 124, 128, 128, 176, 176, 208, 208, 208, 208, 219, 219, 222, 222, 237, 237, 242, 242, 254, 254, 261, 261, 263, 263, 264, 264, 265, 265, 271, 271, 281, 281, 286, 286, 310, 310, 319, 319, 331, 331, 341, 341]}}, "density_of_states": {"bin_width_cm-1": 20, "percent_of_modes": [0, 4, 6, 6, 6, 4, 5, 3, 3, 3, 9, 9, 10, 12, 10, 4, 6, 0]}, "mean_frequency_cm-1": 198, "mean_frequency_by_element_cm-1": {"Mn": 215, "Sn": 87, "S": 230}, "debye_temperature_of_the_mean_frequency_K": 380, "widest_gap_cm-1": 0, "zero_point_energy_meV_per_atom": 36.9, "vibrational_free_energy_meV_per_atom": {"50 K": 36, "100 K": 32, "200 K": 15, "298 K": -13, "600 K": -139, "1000 K": -366}, "vibrational_entropy_J_per_K_mol_atoms": {"50 K": 4.0, "100 K": 10.6, "200 K": 22.6, "298 K": 31.3, "600 K": 47.9, "1000 K": 60.5}, "isochoric_heat_capacity_J_per_K_mol_atoms": {"50 K": 6.1, "100 K": 13.4, "200 K": 20.6, "298 K": 22.8, "600 K": 24.4, "1000 K": 24.7}, "isochoric_specific_heat_at_298_K_J_per_g_K": 0.423, "mean_on_site_force_constant_N_per_m": {"Mn": 175, "Sn": 82, "S": 108}, "rms_displacement_along_one_axis_at_298_K_Å": {"Mn": 0.105, "Sn": 0.16, "S": 0.12}, "rms_displacement_along_one_axis_at_0_K_Å": {"Mn": 0.044, "Sn": 0.049, "S": 0.054}, "rms_displacement_by_axis_at_298_K_Å": {"Mn": {"a": 0.129, "b": 0.086, "c": 0.096}, "Sn": {"a": 0.164, "b": 0.125, "c": 0.184}, "S": {"a": 0.148, "b": 0.099, "c": 0.109}}}, "ground_state": {"method": "r²SCAN+rVV10", "program": "dft", "energy_above_hull_meV_per_atom": 93, "magnetic_order": "ferromagnetic"}, "notes_on_the_results": {"notes": ["The zone's boundary is listed only where a wave doubles the cell. The softest mode there has 47% of its kinetic energy on Sn, 34% on S and 20% on Mn, and moves the atoms mostly along b.", "The spectrum has no gap wider than 6 cm⁻¹.", "The displacements are rough, since they rest on long waves that slide layers, chains or molecules past one another.", "It's calculated as a metal, without LO–TO splitting, so if the real crystal has a gap, the top of each band of modes may be too low.", "The forces are those of its calculated ferromagnetic order at 0 K."]}, "run_times": {"this_property": ["r²SCAN+rVV10 single point, 94 runs (spin-polarised): from 27 s (20 atoms, 128 k-points) to 3.7 min (40 atoms, 128 k-points) on 16 vCPUs, summing to 2.6 h.", "phonopy, phonon spectrum and thermal properties from given force constants (20 atoms): 2 s on 4 vCPUs (AMD EPYC).", "phonopy, phonon density of states from given force constants (20 atoms): 2 s on 4 vCPUs (AMD EPYC).", "phonopy, phonon dispersion from given force constants (20 atoms): 2 s on 4 vCPUs (AMD EPYC).", "Together these used 42 vCPU-hours."]}}